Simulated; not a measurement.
{"step": "SiCl4* → SiCl3* + Cl*", "covered_by": "O*, 8 in the cell, or 7.6 a nm²", "face": "δ-Ni₂Si(100)", "about": "Part of a network of reactions for the thermal atomic layer deposition of Ni2Si on itself. The slab was cut from the crystal at rev-vdW-DF2's lattice (a = 5.016, b = 3.715, c = 7.040 Å), and is 6.9 Å thick, with its lowest 44% of atoms held and Ni outermost. In rev-vdW-DF2 it had the lowest surface energy, by only 1 to 3%, of 57 endings of 9 low-index faces that aren't polar, each in its smallest cell, at chemical potentials midway between those of the film's equilibria with its two neighbouring solids. In rev-vdW-DF2's tests of this slab with Cl, CO and an adatom, a finer k-mesh than the energies' moved an energy of adsorption by up to 0.007 eV (0.5%), a wider cell (where the site was the same) by 0.009 eV (0.7%), and more held layers by 0.07 eV (5.0%), where the percentages are of those energies' mean size. The film is taken to be this form of the crystal, though it may grow in another, or be amorphous.", "method": "Plane-wave PAW DFT in our DFT code. rev-vdW-DF2 made the structures and vibrations, from starts that learned potentials proposed, and r²SCAN+rVV10, optB88-vdW and RPBE are single points on those structures. optB88-vdW is close kin to rev-vdW-DF2, so their agreement shows little. RPBE has no dispersion, so it binds large fragments too weakly, to the slab and to each other. A star marks what is adsorbed. Energies are electronic, with no zero-point energy unless they say so. PET-MAD ran with D3 dispersion. The slab is Ni48Si24, with its lowest 32 atoms held, in a cell of 1.05 nm² by 25 Å, with a dipole correction. Its k-mesh is 2×2 shifted for structures and 3×3 for energies, which are extrapolated from a Gaussian smearing of 0.2 eV. Each energy had a search for lower electronic states. rev-vdW-DF2's also tested for a magnet, and the other methods have spin only where it found one. In a bond or a structure the slab's atoms are marked (s) and the layer's (l), and z is from the slab's highest atom under the layer alone. Atoms count as bonded within 1.22 times the sum of their covalent radii plus 0.1 Å, and hollows of different stacking aren't told apart. Wavenumbers are with the slab held still, so by the reduced mass the stretch of a bond to one of its atoms is too low, by up to about half where that atom is much the lighter. The layer is held still too, so the stretch of a heavy atom's bond to one of its light atoms can be several times too low. The layer's copies are spectators, and whatever the equation names is added to them. Every structure has that same count, which stay whole on the slab but are arranged anew, and its energy is taken against the layer alone, as its own search arranged it, which needn't be the lowest way. What is added can squeeze the spectators into the rest of a small cell, which can cost more than on a wide face at this coverage. Only a metal atom that is added, bare or in a complex, may bond to spectators, and not if one of its ligands is their like. Any other bond to one counts as another species, and so as another step. Whether such a layer would form, or last at a process's temperature, isn't tested here. Each reactant and product is at its lowest found, in a cell of its own with the whole layer. But SiCl4* was sought by landing the free molecule, so a lower form may lie behind a barrier. A path may pass through such a form, and the values still count from the given one.", "the_layer_alone_in_rev-vdW-DF2": {"copies_by_their_bonds": {"O to 2 Ni and 1 Si": 5, "O to 1 Ni and 1 Si": 2, "O to 2 Si": 1}, "it_rebuilds_the_face": "It moves atoms of the slab by up to about 1.4 Å."}, "search": "The learned potential PET-MAD began 18 scans and 40 guesses with the bonds half made, tried tops in 80 further arrangements of the spectators, and refined the lowest. DFT tried 1 of its lowest paths, and a lower one may exist. Moves between sites, of the spectators too, are taken to be faster than the step.", "known_errors": ["Against 15 barriers of small molecules on Ru, Rh, Ir and NiAl, derived from measurements (three are those of functionals that match molecular beams, one of them RPBE), the mean absolute error was 0.41 eV (46% of the mean size) in rev-vdW-DF2, 0.50 (55%) in r²SCAN+rVV10, 0.35 (39%) in optB88-vdW and 0.16 (18%) in RPBE. On average rev-vdW-DF2 put the 7 from the gas 0.56 eV (77%) too low, the 5 splittings on the surface 0.29 eV (31%) too low and the 3 recombinations 0.28 eV (22%) too high. In rev-vdW-DF2, 29 differences between them of over 0.2 eV (0.87 on average) were 58% off, and 86% had the right sign. So rev-vdW-DF2 missed our pass mark (0.2 eV and 25%, with differences under 50% off and 85% right in sign). RPBE met it. Trends between faces are barely tested. No measured case had a halogen, a precursor or a large ligand, or was on Mo or a silicide.", "That check is of clean faces. Among spectators only two values were checked, water's binding among O on Ru and CO's barrier to burning among O on Rh (with 0.44 of a layer, against the measured 0.5), and the mean absolute error was 0.18 eV (20% of the mean size) in rev-vdW-DF2, 0.33 (37%) in r²SCAN+rVV10, 0.18 (21%) in optB88-vdW and 0.27 (30%) in RPBE. These are too few for a pass.", "A lower arrangement may exist. A fragment that is no step's reactant has seldom had such a start.", "Of 161 random states and tops on covered faces, a search twice as long from another seed found one lower by over 0.1 eV for 29 (18%), by 1.12 eV at most, and only a higher one for 25. It found one for 1 of the 2 that had none.", "In 14 random cases with no spin in the narrower cells, VASP's r²SCAN+rVV10 gave the saddles' heights over their two ends within 0.008 eV of this program's on average (1.0% of their mean size), and 0.04 eV at worst."], "outcome": "The top is a saddle that was converged on DFT's forces, with a negative curvature along its mode. DFT relaxations from its two sides gave the structures before and after it. Those could stop at 0.05 eV/Å, so either may be a shelf and no true minimum.", "top_above_the_reactants_eV": {"covered": {"rev-vdW-DF2": 0.67, "r²SCAN+rVV10": 0.74, "optB88-vdW": 0.71, "RPBE": 0.84, "range": "0.17 eV, 23% of their mean size (0.07 eV without RPBE)"}, "clean": {"rev-vdW-DF2": 0.4, "r²SCAN+rVV10": 0.45, "optB88-vdW": 0.44, "RPBE": 0.5}}, "top_above_the_free_molecule_eV": {"covered": {"rev-vdW-DF2": -0.04, "r²SCAN+rVV10": -0.22, "optB88-vdW": -0.08, "RPBE": 1.45, "range": "1.67 eV, 373% of their mean size (0.18 eV without RPBE)", "signs": "differ, but only by RPBE's"}, "clean": {"rev-vdW-DF2": -0.55, "r²SCAN+rVV10": -0.7, "optB88-vdW": -0.55, "RPBE": 0.59}}, "top_above_the_products_eV": {"covered": {"rev-vdW-DF2": 1.67, "r²SCAN+rVV10": 1.93, "optB88-vdW": 1.68, "RPBE": 1.75, "range": "0.26 eV, 15% of their mean size (0.26 eV without RPBE)"}, "clean": {"rev-vdW-DF2": 1.55, "r²SCAN+rVV10": 1.62, "optB88-vdW": 1.54, "RPBE": 1.52}}, "reaction_energy_eV": {"covered": {"rev-vdW-DF2": -1.0, "r²SCAN+rVV10": -1.19, "optB88-vdW": -0.96, "RPBE": -0.92, "range": "0.27 eV, 27% of their mean size (0.23 eV without RPBE)", "signs": "agree"}, "clean": {"rev-vdW-DF2": -1.15, "r²SCAN+rVV10": -1.18, "optB88-vdW": -1.1, "RPBE": -1.02}}, "rise_of_the_top_from_the_clean_face_eV": {"rev-vdW-DF2": 0.51, "r²SCAN+rVV10": 0.47, "optB88-vdW": 0.47, "RPBE": 0.86, "range": "0.39 eV, 68% of their mean size (0.04 eV without RPBE)", "signs": "agree"}, "rates": {"about": "By transition-state theory, at kT/h over the highest in free energy of the top and the two sides, with no tunnelling, diffusion or count of equivalent paths. Where two fragments meet, a constant is per site, and is to be multiplied by both coverages. The adsorbate's atoms vibrate harmonically on a rigid slab, with imaginary modes and those under 50 cm⁻¹ raised to that, which understates the entropy of what is loosely bound. They leave out the layer's own vibrations and the entropy of its arrangements.", "°C": [200, 300, 400], "forward": {"rev-vdW-DF2_zero_point_change_to_the_top_eV": -0.02, "rev-vdW-DF2_prefactor_over_the_top_at_300_°C_per_s": "1.1e+12", "log10_rate_constant_per_s": {"rev-vdW-DF2": [5.1, 6.3, 7.2], "r²SCAN+rVV10": [4.3, 5.6, 6.6], "optB88-vdW": [4.6, 5.9, 6.9], "RPBE": [3.3, 4.8, 5.9], "range": [1.8, 1.5, 1.3], "range_without_RPBE": [0.8, 0.7, 0.6]}}, "backward": {"rev-vdW-DF2_zero_point_change_to_the_top_eV": 0.0, "rev-vdW-DF2_prefactor_over_the_top_at_300_°C_per_s": "3.3e+12", "log10_rate_constant_per_s": {"rev-vdW-DF2": [-5.3, -2.2, 0.0], "r²SCAN+rVV10": [-8.1, -4.5, -2.0], "optB88-vdW": [-5.3, -2.2, 0.0], "RPBE": [-6.2, -2.9, -0.6], "range": [2.8, 2.3, 2.0], "range_without_RPBE": [2.8, 2.3, 2.0]}}, "from_the_gas": {"about": "Of an ideal gas that is trapped at every collision, and then either leaves or takes this step, on 15 sites a nm². It assumes a free way to where the path begins, which may be a ready hole in the layer, so the real chance may be orders of magnitude lower.", "collisions_per_site_and_s_at_10_Pa": [6200.0, 5600.0, 5200.0], "log10_chance_per_collision_if_the_way_in_is_free": {"rev-vdW-DF2": [-4.5, -4.4, -4.3], "r²SCAN+rVV10": [-2.5, -2.7, -2.9], "optB88-vdW": [-4.0, -4.0, -3.9], "RPBE": [-20.4, -17.5, -15.4], "range": [17.9, 14.8, 12.5], "range_without_RPBE": [2.0, 1.7, 1.4]}}}, "in_rev-vdW-DF2": {"apart": {"SiCl4*": "Cl to 1 Ni (×2)", "Cl*": "Cl to 1 Ni and 1 Si", "SiCl3*": "Cl to 1 Ni (×2); Si to 2 Ni"}, "along_the_path": {"before": {"eV_against_the_top_on_the_structures_mesh": -0.66, "parting_Si2–Cl5_Å": 2.06, "bonded": "Cl to 1 Ni (×2)"}, "top": {"eV_against_the_top_on_the_structures_mesh": 0.0, "parting_Si2–Cl5_Å": 2.18, "bonded": "Si to 1 Ni; Cl to 1 Ni (×2)"}, "after": {"eV_against_the_top_on_the_structures_mesh": -0.65, "parting_Si2–Cl5_Å": 3.38, "bonded": "Si to 1 Ni; Cl to 1 Ni; Cl to 2 Ni"}}, "at_the_top": {"bonds_to_the_slab_Å": {"Si2–Ni(s)": [2.58], "Cl3–Ni(s)": [2.27], "Cl5–Ni(s)": [2.29]}, "own_bonds_Å": {"Cl1–Si2": 2.05, "Si2–Cl3": 2.17, "Si2–Cl4": 2.03, "Si2–Cl5": 2.18}, "bader_charge_e": -0.02, "bader_charges_e": {"Cl1": -0.69, "Si2": 2.54, "Cl3": -0.59, "Cl4": -0.68, "Cl5": -0.59}, "work_function_eV": {"the_layer_alone": 6.04, "with_it": 5.69}, "wavenumbers_cm-1": "59i 32 52 86 89 141 151 176 183 219 247 304 427 482 578", "to_the_nearest_spectators_Å": ["Si2–O(l) 2.96", "Cl5–O(l) 3.05", "Cl3–O(l) 3.14"], "structure_Å": "Cl1 0.00 0.00 3.97; Si2 0.92 0.59 2.23; Cl3 1.64 -1.39 1.72; Cl4 2.67 1.57 2.59; Cl5 -0.50 2.17 1.74; Ni(s) 0.07 1.05 -0.17; Ni(s) 2.46 -1.31 -0.39; O(l) -0.90 -0.62 0.22; O(l) 1.85 3.68 0.55; O(l) 4.32 -1.11 0.11"}}, "notes": ["On the clean face, the saddle's mode hardly changes the reacting Si–Cl distance, so it's mainly another motion, such as a turn, a slide or an approach to the slab.", "The two faces' tops are bound in unlike ways, so their difference includes a change of path.", "In RPBE the reactant lies above the free molecule at this structure, so barriers and rates from that state mean little there."], "doubts": ["The barrier to getting through the layer from the gas has no estimate here, and may be what limits this step.", "Some of these results are doubtful; see the notes after them."], "notes_on_the_results": {"doubts": ["SiCl4*, with the layer, moves an atom of the slab by about 1.93 Å, so it doesn't simply lie on the face as that was cut.", "Cl*, with the layer, moves an atom of the slab by about 1.69 Å, so it doesn't simply lie on the face as that was cut.", "SiCl3*, with the layer, moves an atom of the slab by about 1.84 Å, so it doesn't simply lie on the face as that was cut.", "The top, with the layer, moves an atom of the slab by about 1.91 Å, so it doesn't simply lie on the face as that was cut.", "The top is taken against the reactant's rearranged layer too."]}, "run_times": ["a search for a fragment's layers with the learned potential PET-MAD (92 atoms): 3,345 s on 16 vCPUs (AMD EPYC).", "anneals by molecular dynamics, and relaxations with a learned potential, and not DFT (80 atoms): 107 s on one shared H100.", "relaxations with a learned potential, and not DFT (80 atoms): 1 s on one shared H100.", "rev-vdW-DF2 relaxation of a slab in our DFT code, 5 runs (80 atoms): 50 to 112 s each on 16 vCPUs (AMD EPYC).", "rev-vdW-DF2 single point on a slab in our DFT code, with a search for lower electronic states, 6 runs (80 to 85 atoms): 19 to 717 s each on 16 vCPUs (AMD EPYC, Intel Xeon).", "a search for a fragment's poses with the learned potential PET-MAD (77 atoms): 363 s on 16 vCPUs (AMD EPYC).", "a search for a step's saddles with the learned potential PET-MAD, 2 runs (77 to 85 atoms): 1,566 to 1,602 s each on 16 vCPUs (Intel Xeon).", "a search for a fragment's poses among spectators with the learned potential PET-MAD (85 atoms): 530 s on 16 vCPUs (Intel Xeon).", "rev-vdW-DF2 search for a saddle and its ends in our DFT code, with the learned potential PET-MAD choosing the steps (85 atoms): 352 s on 16 vCPUs (AMD EPYC).", "r²SCAN+rVV10 single point on a slab in our DFT code, with a search for lower electronic states, 3 runs (80 to 85 atoms): 239 to 455 s each on 16 vCPUs (AMD EPYC, Intel Xeon).", "optB88-vdW single point on a slab in our DFT code, with a search for lower electronic states, 3 runs (80 to 85 atoms): 48 to 93 s each on 16 vCPUs (AMD EPYC, Intel Xeon).", "RPBE single point on a slab in our DFT code, with a search for lower electronic states, 3 runs (80 to 85 atoms): 49 to 77 s each on 16 vCPUs (AMD EPYC, Intel Xeon).", "rev-vdW-DF2 force constants of an adsorbate by finite differences in our DFT code (85 atoms): 545 s on 16 vCPUs (AMD EPYC)."]}